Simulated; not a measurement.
{"formula": "Cs2(PF6)F2", "space_group": "C2/m", "property": "band gap", "method": {"name": "HSE06, without phonons or spin–orbit coupling", "program": "dft", "known_error": "We have no test on such magnets, and in our tests on 44 magnetic insulators of 3d metals HSE06 missed the measured gap by 0.7 eV on average."}, "notes": ["Coordinates of k are in the reciprocal axes of the conventional cell.", "The remaining notes are on the crystal's structure and ground state.", "r²SCAN can choose the wrong magnetic order, or give one to a crystal that really has none."], "caution": "The crystal's structure or ground state is in some doubt; see the notes after the results.", "structure": {"cell": {"a": 11.524, "b": 8.286, "c": 5.325, "beta": 112.94}, "sites": [["Cs", "4i", 0.3177, 0, 0.7157], ["P", "2a", 0, 0, 0], ["F", "4i", 0.071, 0, 0.794], ["F", "4i", 0.4332, 0, 0.3147], ["F", "8j", 0.0958, 0.1384, 0.182]], "relaxed_in": "r²SCAN", "starting_structure": "a calculated one from the Alexandria database"}, "values": {"band_gap_eV": 4.39, "gap_type": "direct", "valence_top_at": "zone-boundary point k = (0.5, 0.5, 0)", "conduction_bottom_at": "zone-boundary point k = (0.5, 0.5, 0)", "least_direct_gap_eV": 4.39, "sizes_of_the_largest_moments_within_atomic_spheres_μB": {"F": 0.48}}, "ground_state": {"method": "r²SCAN", "program": "dft", "energy_above_hull_meV_per_atom": 48, "band_gap_eV": 2.45, "magnetic_order": "ferromagnetic", "kind_of_order_is_decided_in_this_method": false}, "notes_on_the_results": {"notes": ["Both edges belong to the minority spin.", "The valence bands are as high at Γ, to within 0.01 eV.", "The remaining notes are on the crystal's structure and ground state.", "The magnetic order is undecided, since the lowest states are too close to rank with confidence."]}, "run_times": {"this_property": ["HSE06 single point with band energies (11 atoms, 36 k-points, bands at 6 k-points, spin-polarised): 40 s on 16 vCPUs (Intel Xeon)."]}}